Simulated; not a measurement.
{"formula": "K3InV2O8", "space_group": "P-3m1", "property": "refractive index and optical absorption", "method": {"name": "r²SCAN by independent particles, moved to HSE06's gap, without excitons, local fields, phonons or spin–orbit coupling", "program": "dft", "known_error": "In our tests on 54 crystals with direct gaps over 1.2 eV, it missed the refractive index measured below the gap by 3% on average, while Abbe numbers were about a quarter too high, and absorption near the edge was often only half the measured."}, "notes": ["The onsets share the error of HSE06's gap. In our tests on 35 oxides of early transition metals to which it gave over 4 eV, HSE06's gap was always wider than the measured one, mostly an edge of absorption, by 1.0 eV on average.", "The remaining notes are on the crystal's structure and ground state.", "In a chromate or an alkali metal's vanadate, the gap in r²SCAN can be too wide, as four were by 15 to 23% in our tests."], "structure": {"cell": {"a": 5.795, "c": 7.442}, "sites": [["K", "1a", 0, 0, 0], ["K", "2d", "1/3", "2/3", 0.3191], ["In", "1b", 0, 0, 0.5], ["V", "2d", "1/3", "2/3", 0.7545], ["O", "2d", "1/3", "2/3", 0.9753], ["O", "6i", 0.1715, 0.8285, 0.6733]], "relaxed_in": "r²SCAN", "starting_structure": "a calculated one, made by putting other elements into a structure from the Materials Project or the Crystallography Open Database and relaxing it with the learned potential PET-OMat"}, "values": {"refractive_index_at_long_wavelengths": 1.84, "electronic_permittivity": 3.38, "refractive_index_at_589_nm": 1.88, "refractive_index_at_589_nm_by_polarisation": {"across c": 1.85, "along c": 1.93}, "birefringence_at_long_wavelengths": 0.075, "birefringence_at_589_nm": 0.08, "abbe_number": 30, "onset_of_direct_absorption_at_1_per_μm_eV": 5.26, "onset_above_band_gap_eV": 0.18, "onset_of_direct_absorption_at_10_per_μm_eV": 5.35, "direct_absorption_at_589_nm_per_μm": 0, "efficiency_of_an_ideal_solar_cell_0.5_μm_thick_by_direct_absorption_percent": 0.0}, "ground_state": {"method": "r²SCAN", "program": "dft", "energy_above_hull_meV_per_atom": 0, "magnetic_order": "none"}, "notes_on_the_results": {"notes": ["Every transition is moved up by 1.19 eV, which makes the least direct gap 5.08 eV, as in HSE06. That is also its band gap.", "The transition across r²SCAN's least direct gap, at M, is forbidden or nearly so: its Kane energy 2|p|²/m is under 0.01 eV. The first transition at that point whose mean Kane energy is 1 eV or more lies 1.13 eV higher.", "The polarisations' onsets lie close together: their spread, from where one reaches 1 per μm to where all do, is 0.02 eV.", "Up to 12 eV, the mean ε₂, smoothed by 0.1 eV, has 5 peaks, of which the lowest in energy and the most prominent are 3.3 at 6.2 eV, 5.2 at 7.6 eV, 4.5 at 8.7 eV and 4.2 at 9.5 eV."]}, "run_times": {"this_property": ["HSE06 single point with band energies (14 atoms, 36 k-points, bands at 3 k-points): 18 s on 16 vCPUs (AMD EPYC).", "r²SCAN single point with independent-particle optics (14 atoms, 100 k-points, 113 bands, k·p interpolation between the k-points): 34 s on 4 vCPUs (AMD EPYC).", "r²SCAN single point with independent-particle optics (14 atoms, 100 k-points, 1 k-point for the optics, 36 empty bands): 12 s on 4 vCPUs (AMD EPYC).", "Together these used 7.9 vCPU-minutes."]}}